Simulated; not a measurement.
{"title": "H₂(g) + C₂H₅* → H* + C₂H₆(g), at a surface Al atom on AlN(10-10)", "sort": "exchange with a surface group", "process": "epitaxy on AlN from the vapour, or its doping, pretreatment or contamination", "equation": "H₂(g) + C₂H₅* → H* + C₂H₆(g)", "surface": "AlN(10-10): the unreconstructed m-plane. It is clean but for the reacting site. The site is two bonded surface atoms (Al and N), of which the first bears C₂H₅ and the second H. The step takes place at the first of those two atoms. In the equation, * marks a group on the surface.", "molecules": ["hydrogen"], "series": [{"series": "exchange with a surface group, as the reaction changes (crystal: AlN; face: (10-10); cover of the other sites: none; other atom's group: H; at a surface Al atom)", "what_changes": "the reaction", "here": "H₂(g) + C₂H₅* → H* + C₂H₆(g)"}, {"series": "exchange with a surface group, as the crystal changes (reaction: H₂(g) + C₂H₅* → H* + C₂H₆(g); face: (10-10); cover of the other sites: none; other atom's group: H)", "what_changes": "the crystal", "here": "AlN, at a surface Al atom"}, {"series": "exchange with a surface group, as the face changes (reaction: H₂(g) + C₂H₅* → H* + C₂H₆(g); crystal: AlN; cover of the other sites: none; other atom's group: H; at a surface Al atom)", "what_changes": "the face", "here": "(10-10)"}], "method": {"slab": "The slab has 6 atomic layers, and was built at the bulk's r²SCAN+rVV10 lattice constants. Its lowest two layers are held, as is the underside's ending of H. The top's reconstruction and cover were chosen, and weren't tested against others. For this record DFT relaxed all but the 48 held atoms of the slab's 120 (Al₄₈C₂H₂₂N₄₈), in a periodic cell of 12.42 by 9.95 Å at 90° (1.23 nm²) that is 25 Å high.", "dft": "Plane-wave PAW DFT in our DFT code, with a cutoff of 510 eV (around which the plane waves fade out), a 2×2 mesh of k-points shifted from Γ by 0.5 and 0.5 of a step, Gaussian smearing of 0.02 eV and a dipole correction. Each gas is one molecule in a box, at the same cutoff. Structures were converged on r²SCAN+rVV10's own forces, to 0.03 eV/Å unless a doubt says otherwise, by our optimiser, in which a learned potential only chooses the next point. Each energy is then a single point with a search for lower electronic states, magnetic ones included. The values in HSE06-D3(BJ), rev-vdW-DF2, RPBE and ωB97M-V are such single points on r²SCAN+rVV10's structures, and not those methods' own minima or saddles. RPBE has no dispersion term, so can put a state that dispersion binds, as it does a large adsorbed molecule, far too high.", "search": "Paths were searched with the potential PET-MAD (PET-MAD-S 1.6, learned from r²SCAN without spin), with D3(BJ) added. From 1 choice of reacting atoms it relaxed 112 poses with the bonds half made, tried to climb from 16 of them to saddles, and drove the bonds from 10 other starts, and found 24 paths, repeats included. 2 of the lowest paths were then tried in DFT. The record gives one that runs downhill from the gas if there is one, and otherwise the lowest, preferring those without side reactions. Each saddle has a negative curvature in DFT, and was followed down on both sides. A lower path, or another reaction altogether, may exist. Any barrier between the gas and the path's start wasn't searched for in DFT.", "zero_point_terms": "They are harmonic, from the vibrations of 14 atoms at and around the reacting bonds, with all the others held. Each is for r²SCAN+rVV10's own states, and needn't suit a method whose value is between others.", "warnings": "The optimiser's points go through the program's interface for dynamics, which can warn of a trajectory's energy whenever the search jumps to an unrelated structure. A real change of electronic state at a given structure shows against its single point, and is then listed as a doubt."}, "known_errors": ["This sort of step hasn't been checked against measurements. Where 17 of our saddles' energies from the gas were set against experiments, mostly for small molecules on silicon and metals, r²SCAN+rVV10 was off by 0.38 eV on average (70% of their mean size), and too low in 16. On the same structures the error was 0.30 eV (55%) in rev-vdW-DF2, 0.28 eV (51%) in RPBE.", "In 94 random steps of this kind, a second search with two to four times the tries found a path more than 0.1 eV lower, or one with no barrier, in 6, where barriers averaged 1.0 eV. Six slower ones hadn't ended, and neither search can find a mechanism that wasn't among its routes.", "On our structures, mostly of non-metals, VASP's single points repeated 133 of r²SCAN+rVV10's barriers to 0.008 eV on average (1% of their mean size), and 159 reaction energies to 0.012 eV (1%). A finer k-mesh moved such values by under 0.01 eV on average (under 1%), and by 0.17 eV at most.", "Energies are electronic ones, extrapolated to no smearing, with no zero-point, thermal or entropy terms and no spin–orbit coupling. They hold for this slab and coverage, and the slab's size wasn't varied for this case."], "reacting_bonds": {"site_and_mechanism": "the molecule's H atom bonds to the surface group's C atom, and the rest of the molecule stays on the surface", "bonds_to_form": ["H122–C114"], "bonds_to_break": ["H121–H122", "Al2–C114"], "pairs_that_the_search_drew_together": ["H121–Al2"]}, "outcome": "Two saddles were found on the path.", "values": [{"quantity": "barrier", "definition": "The energy of saddle 1 less that of the adsorbed complex. It's the path's largest rise from a minimum to a later saddle. The path itself starts 0.15 eV above the latter, and no barrier between those two was calculated.", "eV": {"r²SCAN+rVV10": 0.86, "HSE06-D3(BJ)": 0.93, "rev-vdW-DF2": 0.84, "RPBE": 0.8, "ωB97M-V": 1.12}, "agreement": "The slab's 4 methods with dispersion span 0.28 eV, or 33% of r²SCAN+rVV10's value.", "zero_point_term_to_add_eV": {"r²SCAN+rVV10": -0.01}}, {"quantity": "saddle's energy from the gas", "definition": "The energy of saddle 1 less that of the reactants apart. It's negative where the saddle lies below the gas's level.", "eV": {"r²SCAN+rVV10": 0.58, "HSE06-D3(BJ)": 0.6, "rev-vdW-DF2": 0.62, "RPBE": 0.74, "ωB97M-V": 0.83}, "agreement": "The slab's 4 methods with dispersion agree on the sign, and span 0.25 eV, or 43% of r²SCAN+rVV10's value. RPBE, without dispersion, has the same sign as r²SCAN+rVV10.", "zero_point_term_to_add_eV": {"r²SCAN+rVV10": 0.12}}, {"quantity": "reverse barrier", "definition": "The energy of saddle 1 less that of the path's end. It's the largest such rise on the way back from the path's end.", "eV": {"r²SCAN+rVV10": 1.16, "HSE06-D3(BJ)": 1.22, "rev-vdW-DF2": 1.13, "RPBE": 1.2, "ωB97M-V": 1.43}, "agreement": "The slab's 4 methods with dispersion span 0.30 eV, or 26% of r²SCAN+rVV10's value.", "zero_point_term_to_add_eV": {"r²SCAN+rVV10": -0.11}}, {"quantity": "adsorption energy", "definition": "The energy of the adsorbed complex less that of the reactants apart. It's negative where the gas binds, before it reacts. Only places near the reacting sites were searched.", "eV": {"r²SCAN+rVV10": -0.29, "HSE06-D3(BJ)": -0.32, "rev-vdW-DF2": -0.22, "RPBE": -0.05, "ωB97M-V": -0.28}, "agreement": "The slab's 4 methods with dispersion agree on the sign, and span 0.10 eV, or 34% of r²SCAN+rVV10's value. RPBE, without dispersion, has the same sign as r²SCAN+rVV10.", "zero_point_term_to_add_eV": {"r²SCAN+rVV10": 0.13}}, {"quantity": "reaction energy", "definition": "The energy of the products apart less that of the reactants apart. It's negative where the step releases energy. The surface after was relaxed from this path's end, and may not be in its lowest form.", "eV": {"r²SCAN+rVV10": -0.1, "HSE06-D3(BJ)": -0.07, "rev-vdW-DF2": -0.11, "RPBE": -0.56, "ωB97M-V": -0.08}, "agreement": "The slab's 4 methods with dispersion agree on the sign, and span 0.04 eV. RPBE, without dispersion, has the same sign as r²SCAN+rVV10.", "zero_point_term_to_add_eV": {"r²SCAN+rVV10": 0.19}}, {"quantity": "reaction energy before anything leaves", "definition": "The energy of the path's end less that of the reactants apart.", "eV": {"r²SCAN+rVV10": -0.59, "HSE06-D3(BJ)": -0.62, "rev-vdW-DF2": -0.51, "RPBE": -0.46, "ωB97M-V": -0.6}, "agreement": "The slab's 4 methods with dispersion agree on the sign, and span 0.11 eV, or 19% of r²SCAN+rVV10's value. RPBE, without dispersion, has the same sign as r²SCAN+rVV10.", "zero_point_term_to_add_eV": {"r²SCAN+rVV10": 0.23}}, {"quantity": "desorption energy of what leaves", "definition": "The energy of the products apart less that of the path's end. It includes the surface's relaxation afterwards, and no barrier to it was searched for.", "eV": {"r²SCAN+rVV10": 0.49, "HSE06-D3(BJ)": 0.55, "rev-vdW-DF2": 0.4, "RPBE": -0.1, "ωB97M-V": 0.52}, "agreement": "The slab's 4 methods with dispersion agree on the sign, and span 0.15 eV, or 31% of r²SCAN+rVV10's value. RPBE, without dispersion, has the opposite sign to r²SCAN+rVV10.", "zero_point_term_to_add_eV": {"r²SCAN+rVV10": -0.04}}], "rate_constants": {"about": "log₁₀ of rates in s⁻¹ over one saddle at one site, by harmonic transition-state theory. Each takes its method's energies, and r²SCAN+rVV10's quantum vibrations of the atoms that the zero-point terms cover, with those under 50 cm⁻¹ raised to that. The spread is that of the methods with dispersion. It isn't the whole error, since tunnelling, other paths, anharmonic motion and the other atoms' entropy are left out. None is given where a barrier is too low for the theory, or from a molecule that the method binds by under 3kT. They haven't been checked against measurements, and aren't rates of growth or etching.", "tables": [{"of": "From the gas over saddle 1. It's for a free site and an ideal gas at 1 Torr, and holds while adsorbed molecules mostly desorb again. None is given where they would mostly fill the site.", "rates": [{"celsius": 1100, "log10_per_second": {"r²SCAN+rVV10": 1.2, "HSE06-D3(BJ)": 1.1, "rev-vdW-DF2": 1.1, "RPBE": 0.6, "ωB97M-V": 0.3}, "spread_in_decades": 0.9}, {"celsius": 1350, "log10_per_second": {"r²SCAN+rVV10": 1.6, "HSE06-D3(BJ)": 1.5, "rev-vdW-DF2": 1.5, "RPBE": 1.1, "ωB97M-V": 0.8}, "spread_in_decades": 0.8}, {"celsius": 1600, "log10_per_second": {"r²SCAN+rVV10": 1.9, "HSE06-D3(BJ)": 1.8, "rev-vdW-DF2": 1.8, "RPBE": 1.5, "ωB97M-V": 1.2}, "spread_in_decades": 0.7}]}, {"of": "Backwards from the path's end over saddle 1. The molecule can desorb instead, so this doesn't rank gases by how readily they react.", "rates": [{"celsius": 1100, "log10_per_second": {"r²SCAN+rVV10": 8.1, "HSE06-D3(BJ)": 7.9, "rev-vdW-DF2": 8.2, "RPBE": null, "ωB97M-V": 7.1}, "spread_in_decades": 1.1}, {"celsius": 1350, "log10_per_second": {"r²SCAN+rVV10": 8.7, "HSE06-D3(BJ)": 8.5, "rev-vdW-DF2": null, "RPBE": null, "ωB97M-V": 7.9}}, {"celsius": 1600, "log10_per_second": {"r²SCAN+rVV10": null, "HSE06-D3(BJ)": 9.0, "rev-vdW-DF2": null, "RPBE": null, "ωB97M-V": null}}]}]}, "states": {"about": "All of these are r²SCAN+rVV10's, unless a key names another method. An atom's number is its place in the cell, and a bonded neighbour is any atom within about 1.3 times the sum of the covalent radii, which at a saddle can be a mere contact. Energies count from the surface before the step, with any arriving gas far away. An imaginary wavenumber is from DFT's curvature along a direction that the optimiser's model gave, so its size is a lower limit. Stiff vibrations are the harmonic ones above 1300 cm⁻¹, of the atoms around the reacting bonds alone. A slab's gap and edges are those of the whole thin slab at its k-points, surface states and underside included, so they aren't the material's own. Those points omit Γ, so they can overstate even the slab's gap, and serve only to compare states. Where a molecule has no bound empty level, its LUMO is a state of its box. The dipole is the whole cell's, and is positive where its positive end is on top.", "in_order": [{"state": "the surface before the step", "is": "a minimum", "lengths_Å": {"Al2–C114": 1.98}, "bonded_neighbours_Å": {"Al2": "N22 1.90, N23 1.90, N6 1.93, C114 1.98", "C114": "H119 1.09, H120 1.10, C115 1.54, Al2 1.98"}, "bader_charges_e": {"Al2": 2.46, "C114": -0.64}, "gap_eV": {"r²SCAN+rVV10": 3.35, "HSE06-D3(BJ)": 4.09}, "band_edges_from_the_vacuum_eV": {"r²SCAN+rVV10": {"highest_filled": -5.61, "lowest_empty": -2.26}, "HSE06-D3(BJ)": {"highest_filled": -6.11, "lowest_empty": -2.03}}, "dipole_e_Å": 1.07}, {"state": "the arriving gas", "is": "a molecule of H₂", "lengths_Å": {"H121–H122": 0.74}, "stiff_vibrations_per_cm": [4431], "bonded_neighbours_Å": {"H121": "H122 0.74", "H122": "H121 0.74"}, "bader_charges_e": {"H121": 0.0, "H122": 0.0}, "homo_lumo_gap_eV": {"r²SCAN+rVV10": 10.91, "HSE06-D3(BJ)": 11.48}}, {"state": "the adsorbed complex", "is": "a minimum off the path, the lowest that was found with the gas whole, which may lie at another site", "energy_eV": -0.29, "lengths_Å": {"H121–H122": 0.77, "H122–Al3": 2.07, "H121–Al3": 2.13}, "bonded_neighbours_Å": {"Al3": "N7 1.78, N23 1.84, N24 1.85", "H121": "H122 0.77", "H122": "H121 0.77"}, "bader_charges_e": {"Al3": 2.47, "H121": 0.07, "H122": -0.12, "sum over the atoms from the gas": -0.04}, "gap_eV": {"r²SCAN+rVV10": 3.36, "HSE06-D3(BJ)": 4.1}, "dipole_e_Å": 1.14}, {"state": "the path's start", "is": "a minimum", "energy_eV": -0.14, "lengths_Å": {"H122–C114": 3.16, "H121–H122": 0.77, "Al2–C114": 1.98, "H121–Al2": 3.61}}, {"state": "saddle 1", "is": "a saddle", "energy_eV": 0.58, "lengths_Å": {"H122–C114": 1.47, "H121–H122": 0.99, "Al2–C114": 2.12, "H121–Al2": 2.97}, "angles_deg": {"H121–H122–C114": 157, "Al2–C114–H122": 72}, "imaginary_wavenumber_per_cm": 822, "bonded_neighbours_Å": {"Al2": "N22 1.85, N23 1.88, N6 1.91, C114 2.12", "C114": "H120 1.10, H119 1.12, C115 1.53, Al2 2.12", "H121": "H122 0.99, Al1 1.74", "H122": "H121 0.99"}, "bader_charges_e": {"Al2": 2.49, "C114": -0.57, "H121": -0.53, "H122": 0.25}, "gap_eV": {"r²SCAN+rVV10": 3.11, "HSE06-D3(BJ)": 3.85}, "dipole_e_Å": 1.15, "other_bonds_since_the_reactants": "Al1–H121 formed"}, {"state": "intermediate 1", "is": "a minimum", "energy_eV": -0.08, "lengths_Å": {"H122–C114": 1.1, "H121–H122": 2.26, "Al2–C114": 2.46, "H121–Al2": 3.56}, "other_bonds_since_the_reactants": "Al1–H121 formed"}, {"state": "saddle 2", "is": "a saddle", "energy_eV": 0.42, "lengths_Å": {"H122–C114": 1.1, "H121–H122": 2.96, "Al2–C114": 3.32, "H121–Al2": 2.33}, "angles_deg": {"H121–H122–C114": 128, "Al2–C114–H122": 34}, "imaginary_wavenumber_per_cm": 336, "bonded_neighbours_Å": {"Al2": "N22 1.81, N23 1.87, N6 1.88", "C114": "H120 1.09, H119 1.10, H122 1.10, C115 1.52", "H121": "Al1 1.74", "H122": "C114 1.10"}, "bader_charges_e": {"Al2": 2.45, "C114": 0.04, "H121": -0.77, "H122": -0.09}, "gap_eV": {"r²SCAN+rVV10": 2.93, "HSE06-D3(BJ)": 3.66}, "dipole_e_Å": 1.12, "other_bonds_since_the_reactants": "Al1–H121 formed"}, {"state": "the path's end", "is": "a minimum", "energy_eV": -0.59, "lengths_Å": {"H122–C114": 1.1, "H121–H122": 2.53, "Al2–C114": 3.85, "H121–Al2": 1.6}, "bonded_neighbours_Å": {"Al2": "H121 1.60, N22 1.89, N23 1.89, N6 1.93", "C114": "H120 1.09, H122 1.10, H119 1.11, C115 1.52, Al3 2.54", "H121": "Al2 1.60", "H122": "C114 1.10"}, "bader_charges_e": {"Al2": 2.45, "C114": -0.07, "H121": -0.77, "H122": -0.02}, "gap_eV": {"r²SCAN+rVV10": 3.37, "HSE06-D3(BJ)": 4.1}, "dipole_e_Å": 1.12, "other_bonds_since_the_reactants": "Al3–C114 formed"}, {"state": "the surface after the step", "is": "a minimum", "lengths_Å": {"H121–Al2": 1.59}, "stiff_vibrations_per_cm": [1873, 3442], "bonded_neighbours_Å": {"Al2": "H121 1.59, N22 1.90, N23 1.90, N6 1.93", "H121": "Al2 1.59"}, "bader_charges_e": {"Al2": 2.45, "H121": -0.77}, "gap_eV": {"r²SCAN+rVV10": 3.35, "HSE06-D3(BJ)": 4.09}, "band_edges_from_the_vacuum_eV": {"r²SCAN+rVV10": {"highest_filled": -5.85, "lowest_empty": -2.5}, "HSE06-D3(BJ)": {"highest_filled": -6.33, "lowest_empty": -2.25}}, "dipole_e_Å": 0.87}, {"state": "the leaving gas", "is": "a molecule of C₂H₆", "lengths_Å": {"H122–C114": 1.09}, "bonded_neighbours_Å": {"C114": "H120 1.09, H119 1.09, H122 1.09, C115 1.52", "H122": "C114 1.09"}, "bader_charges_e": {"C114": 0.06, "H122": -0.02}, "homo_lumo_gap_eV": {"r²SCAN+rVV10": 8.38, "HSE06-D3(BJ)": 8.78}}]}, "structures": {"about": "Positions in Å of the reacting groups and the atoms that hold them, with the vacuum along +z. The slab is periodic in its plane, so two bonded atoms may be printed a cell apart. The minima and saddles are r²SCAN+rVV10's.", "the path's start": "Al1 1.57 2.56 13.59; Al2 4.65 2.41 13.87; Al3 7.74 2.58 13.53; N6 4.65 4.35 13.72; N22 3.12 1.87 12.89; N23 6.19 1.87 12.88; C114 4.68 2.21 15.84; C115 4.72 0.86 16.56; H116 4.73 0.98 17.65; H117 3.85 0.25 16.30; H118 5.59 0.28 16.27; H119 5.55 2.81 16.17; H120 3.83 2.80 16.21; H121 1.53 1.21 15.22; H122 1.55 1.91 15.54", "saddle 1": "Al1 1.59 2.56 13.72; Al2 4.60 2.41 13.77; Al3 7.75 2.59 13.52; N6 4.65 4.31 13.73; N22 3.10 1.87 12.83; N23 6.18 1.88 12.91; C114 4.44 2.10 15.86; C115 4.20 0.86 16.72; H116 4.79 0.88 17.64; H117 3.15 0.79 17.01; H118 4.45 -0.04 16.15; H119 5.53 2.12 15.64; H120 4.29 3.02 16.44; H121 2.09 2.04 15.31; H122 3.08 2.11 15.30", "saddle 2": "Al1 1.70 2.56 13.81; Al2 4.54 2.40 13.66; Al3 7.75 2.59 13.56; N6 4.64 4.28 13.76; N22 3.09 1.85 12.73; N23 6.17 1.88 12.91; C114 6.25 1.74 16.42; C115 5.40 0.66 17.09; H116 6.03 -0.02 17.65; H117 4.68 1.11 17.77; H118 4.85 0.09 16.34; H119 6.94 1.27 15.71; H120 6.83 2.32 17.14; H121 2.76 2.24 15.16; H122 5.62 2.47 15.89", "the path's end": "Al1 1.57 2.58 13.53; Al2 4.65 2.42 13.84; Al3 7.75 2.57 13.63; N6 4.66 4.34 13.72; N22 3.11 1.87 12.87; N23 6.20 1.88 12.90; C114 7.73 1.79 16.06; C115 6.96 0.77 16.89; H116 7.63 -0.02 17.22; H117 6.52 1.25 17.76; H118 6.16 0.33 16.30; H119 8.14 1.22 15.20; H120 8.57 2.25 16.58; H121 4.60 2.11 15.41; H122 7.06 2.61 15.76"}, "run_times": ["relaxations with the learned potential PET-MAD and D3(BJ) (120 atoms): 55 s on 8 vCPUs (Intel Xeon).", "search for the step's paths with the learned potential PET-MAD and D3(BJ) (122 atoms): 6,710 s on 16 vCPUs (AMD EPYC).", "r²SCAN+rVV10 relaxation in our DFT code, with the learned potential PET-MAD choosing the steps, 5 runs (114 to 122 atoms): 25 to 159 s each on 16 vCPUs (AMD EPYC, Intel Xeon).", "r²SCAN+rVV10 single point in our DFT code, with a search for lower electronic states, 10 runs (114 to 122 atoms): 72 to 189 s each on 16 vCPUs (AMD EPYC, Intel Xeon).", "r²SCAN+rVV10 relaxation of a molecule in our DFT code, with the learned potential PET-MAD choosing the steps, 2 runs (2 to 8 atoms): 15 to 48 s each on 8 vCPUs (AMD EPYC, Intel Xeon).", "r²SCAN+rVV10 single point of a molecule in our DFT code, with a search for lower electronic states, 2 runs (2 to 8 atoms): 18 to 81 s each on 8 vCPUs (AMD EPYC, Intel Xeon).", "r²SCAN+rVV10 search for saddles and their ends in our DFT code, with the learned potential PET-MAD choosing the steps (122 atoms): 2,228 s on 16 vCPUs (Intel Xeon).", "rev-vdW-DF2 single point of a molecule in our DFT code, with a search for lower electronic states, 2 runs (2 to 8 atoms): 9 to 20 s each on 8 vCPUs (AMD EPYC, Intel Xeon).", "RPBE single point of a molecule in our DFT code, with a search for lower electronic states, 2 runs (2 to 8 atoms): 6 s each on 8 vCPUs (AMD EPYC).", "HSE06-D3(BJ) single point of a molecule in our DFT code, with a search for lower electronic states, 2 runs (2 to 8 atoms): 9 to 44 s each on 8 vCPUs (AMD EPYC, Intel Xeon).", "ωB97M-V single point of a molecule in our DFT code, with a search for lower electronic states, 2 runs (2 to 8 atoms): 22 to 32 s each on 8 vCPUs (AMD EPYC).", "rev-vdW-DF2 single point in our DFT code, with a search for lower electronic states (120 atoms): 58 s on 16 vCPUs (AMD EPYC).", "RPBE single point in our DFT code, with a search for lower electronic states (120 atoms): 40 s on 16 vCPUs (AMD EPYC).", "HSE06-D3(BJ) single point in our DFT code, with a search for lower electronic states (120 atoms): 17 s on one H100.", "ωB97M-V single point in our DFT code, with a search for lower electronic states (120 atoms): 39 s on one H100.", "rev-vdW-DF2 single points on 5 structures in our DFT code, with a search for lower electronic states (122 atoms): 572 s on 16 vCPUs (Intel Xeon).", "RPBE single points on 5 structures in our DFT code, with a search for lower electronic states (122 atoms): 268 s on 16 vCPUs (Intel Xeon).", "HSE06-D3(BJ) single points on 5 structures in our DFT code, with a search for lower electronic states (122 atoms): 105 s on one H100.", "ωB97M-V single points on 5 structures in our DFT code, with a search for lower electronic states (122 atoms): 228 s on one H100.", "r²SCAN+rVV10 force constants by finite differences in our DFT code, 6 runs (114 to 122 atoms): 419 to 2,379 s each on 16 vCPUs (AMD EPYC, Intel Xeon).", "r²SCAN+rVV10 force constants by finite differences in our DFT code, 2 runs (2 to 8 atoms): 22 to 86 s each on 8 vCPUs (AMD EPYC)."]}